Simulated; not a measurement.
{"formula": "SeS", "space_group": "C2", "property": "Seebeck coefficient against doping and temperature", "of": {"carriers": "electrons"}, "method": {"name": "Boltzmann equation at a constant relaxation time, on HSE06's bands with spin–orbit coupling, as our own script fitted them to its levels and r²SCAN's", "program": "The DFT code and BoltzTraP2 26.3.1", "known_error": "In our only tests with gaps over 1 eV in r²SCAN, on three oxides and TiCoSb, whose gaps reach 2.2 eV, it fell short of all 14 measured coefficients, typically by a third."}, "notes": ["BoltzTraP2 interpolated the bands from 602 k-points that symmetry leaves distinct, and misses further points near the edges by about 1 meV.", "Each mass is that of one parabolic band with as many electrons and the same conductivity or Seebeck coefficient.", "The values without an axis are for grains of all orientations side by side. In so low a symmetry the axes are the conductivity's principal ones, which are found anew at each doping and temperature.", "While one sign of carrier conducts, the coefficient depends on how the relaxation time changes with energy, and not on its length. The second set of values has scattering in proportion to the density of states, which in doped crystals missed measurements by more, nearly always falling short, and sometimes had the wrong sign.", "Doping only moves the Fermi level in the static crystal's bands, which is crude at 10²¹ per cm³. Phonon drag and polarons are left out, and whether the crystal can be so doped or so heated isn't calculated.", "The remaining notes are on the crystal's structure and ground state.", "The gap in r²SCAN+rVV10 is typically 20 to 30% too narrow, by our tests."], "caution": "The crystal's structure or ground state is in some doubt; see the notes after the results.", "structure": {"cell": {"a": 8.059, "b": 5.379, "c": 5.013, "beta": 89.93}, "sites": [["Se", "4c", 0.1086, 0, 0.1683], ["S", "4c", 0.0966, 0.3586, 0.3541]], "relaxed_in": "r²SCAN+rVV10", "starting_structure": "a calculated one from the Alexandria database"}, "values": {"net_doping_per_cm3": [1e+18, 1e+19, 1e+20, 1e+21], "seebeck_coefficient_microvolt_per_K": {"300 K": [-534, -338, -162, -65], "600 K": [-652, -455, -265, -110], "900 K": [-715, -517, -322, -145]}, "seebeck_coefficient_with_scattering_by_density_of_states_microvolt_per_K": {"300 K": [-474, -278, -98, -44], "600 K": [-570, -373, -185, -74], "900 K": [-638, -441, -249, -101]}, "seebeck_coefficient_by_axis_microvolt_per_K": {"best conducting": {"300 K": [-532, -336, -158, -62], "600 K": [-646, -448, -259, -104], "900 K": [-707, -509, -314, -138]}, "second": {"300 K": [-538, -342, -167, -71], "600 K": [-664, -466, -277, -120], "900 K": [-732, -534, -339, -163]}, "third": {"300 K": [-551, -356, -185, -82], "600 K": [-691, -494, -303, -131], "900 K": [-751, -553, -356, -168]}}, "conductivity_over_relaxation_time_1e18_per_ohm_m_s": {"300 K": [0.036, 0.36, 3.5, 30], "600 K": [0.033, 0.33, 3.2, 29], "900 K": [0.03, 0.3, 3.0, 27]}, "conductivity_over_relaxation_time_by_axis_1e18_per_ohm_m_s": {"best conducting": {"300 K": [0.089, 0.89, 8.5, 67], "600 K": [0.077, 0.77, 7.5, 63], "900 K": [0.069, 0.68, 6.7, 60]}, "second": {"300 K": [0.013, 0.13, 1.2, 12], "600 K": [0.012, 0.12, 1.2, 12], "900 K": [0.012, 0.12, 1.2, 12]}, "third": {"300 K": [0.0076, 0.076, 0.78, 10], "600 K": [0.0088, 0.088, 0.9, 10], "900 K": [0.0096, 0.096, 0.98, 11]}}, "fermi_level_above_the_conduction_band_bottom_eV": {"300 K": [-0.1, -0.04, 0.04, 0.19], "600 K": [-0.26, -0.13, -0.01, 0.18], "900 K": [-0.44, -0.26, -0.08, 0.16]}, "conductivity_mass_in_electron_masses": {"300 K": [0.77, 0.78, 0.81, 0.95], "600 K": [0.86, 0.86, 0.88, 0.99], "900 K": [0.94, 0.94, 0.95, 1.0]}, "seebeck_mass_in_electron_masses": {"300 K": [1.4, 1.4, 1.5, 2.2], "600 K": [1.7, 1.7, 1.8, 2.0], "900 K": [1.9, 1.9, 1.9, 1.9]}, "highest_power_factor_over_relaxation_time_1e10_W_per_m_K2_s": {"300 K": 14, "600 K": 36, "900 K": 58}, "doping_at_that_power_factor_per_cm3": {"300 K": 7e+20, "600 K": 7e+20, "900 K": 9e+20}, "seebeck_coefficient_at_that_power_factor_microvolt_per_K": {"300 K": -83, "600 K": -134, "900 K": -154}, "with_a_coefficient_of_at_least_100_microvolt_per_K": {"highest_power_factor_over_relaxation_time_1e10_W_per_m_K2_s": {"300 K": 13}, "doping_at_that_power_factor_per_cm3": {"300 K": 4e+20}, "seebeck_coefficient_at_that_power_factor_microvolt_per_K": {"300 K": -100}}, "gap_of_these_bands_eV": 2.19}, "ground_state": {"method": "r²SCAN+rVV10", "program": "dft", "energy_above_hull_meV_per_atom": 56, "magnetic_order": "none"}, "notes_on_the_results": {"notes": ["The bands are r²SCAN's, corrected by a fit to HSE06's own levels at 65 k-points. Near the edges the fit misses a point that is left out of it by about 3 meV, on average.", "The bands have a gap of 2.19 eV, against a gap of 1.52 eV in r²SCAN with spin–orbit coupling.", "Within 0.3 eV of their bottom, the conduction bands have minima at Γ (one valley).", "The highest power factor is sought among the dopings of 10¹⁷ to 10²¹ per cm³ that give the coefficient the carriers' own sign, and leave the Fermi level within 0.5 eV of the gap. At 300 K its coefficient is under 100 μV/K in size, so the carriers' own conduction of heat would leave a poor thermoelectric.", "The remaining notes are on the crystal's structure and ground state.", "The crystal's relaxation moved far from the starting structure.", "Another structure of this formula, one built by analogy with a form of TeSe, in space group P1, lies 13 meV per atom below the crystal."]}, "run_times": {"this_property": ["r²SCAN single point, 2 runs (4 atoms): 7 s (72 k-points) and 13 s (360 k-points) on 4 vCPUs (AMD EPYC).", "r²SCAN single point with band energies, 2 runs (4 atoms, 72 k-points): 6 s (bands at 39 k-points) and 12 s (bands at 155 k-points) on 4 vCPUs (AMD EPYC).", "r²SCAN+SOC single point with band energies, 3 runs (4 atoms, 72 k-points): from 10 s (bands at 105 k-points) to 21 s (bands at 259 k-points) on 16 vCPUs (AMD EPYC), summing to 51 s.", "r²SCAN+SOC single point with band energies, 3 runs (4 atoms, 72 k-points): from 10 s (bands at 7 k-points) to 14 s (bands at 35 k-points) on 4 vCPUs (AMD EPYC), summing to 35 s.", "Gaussian-process model of a hybrid's correction to the bands, 3 runs: 3 to 4 s each on 4 vCPUs (AMD EPYC), summing to 11 s.", "HSE06+SOC single point with band energies, 2 runs (4 atoms, 48 k-points, light settings): 36 s (bands at 20 k-points) and 46 s (bands at 28 k-points) on 16 vCPUs (AMD EPYC).", "BoltzTraP2, band interpolation and Boltzmann transport (4 atoms, 10 bands, 602 irreducible k-points): 15 s on 4 vCPUs (AMD EPYC).", "BoltzTraP2, band interpolation and search for valleys (4 atoms, 10 bands, 602 irreducible k-points): 8 s on 4 vCPUs (AMD EPYC).", "Together these used 43 vCPU-minutes."]}}